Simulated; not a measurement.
{"formula": "ScZrIn2", "space_group": "Pmmm", "property": "magnetic ground state among collinear orders", "method": {"name": "r²SCAN", "program": "dft", "known_error": "On metals with no moment on V to Ni or in an f shell in our tests, it told rightly whether a magnet has a net moment or is an antiferromagnet in 4 of 7, gave moments to 7 of 18 that have no magnetic order, and made weak magnets' moments several times too large. Its competing phases and elements may have used any of our builds. Put on one zero, their energies agreed within 0.13 meV per atom in nine of ten, but about one magnetic run in fifty ended in another state."}, "notes": ["The moments are spins alone, and a site's is that within a sphere whose radius is about 0.4 of its atom's shortest bond.", "r²SCAN can give a metal moments that are too large, or that the real one lacks, and can choose the wrong order."], "caution": "Some of these results are doubtful; see the notes after them.", "structure": {"cell": {"a": 3.157, "b": 4.402, "c": 6.359}, "sites": [["Sc", "1a", 0, 0, 0], ["Zr", "1c", 0, 0, 0.5], ["In", "2t", 0.5, 0.5, 0.2491]], "relaxed_in": "r²SCAN", "starting_structure": "a calculated one from the Alexandria database"}, "values": {"magnetic_order": "antiferromagnetic", "kind_of_order_is_decided_in_this_method": false, "net_moment_μB_per_formula_unit": 0.0, "site_moments_μB": {"Sc": [0.44, -0.44], "Zr": [0.24, -0.24]}, "list_of_orders": [{"order": "the ground state's order (spins opposed in none of the Sc–Sc pairs at 3.16 Å, none of the Sc–Zr pairs at 3.18 Å and half of the Sc–Sc pairs at 4.39 Å)", "energy_meV_per_magnetic_atom": -2.1}, {"order": "spins opposed in none of the Sc–Sc pairs at 3.16 Å, none of the Sc–Zr pairs at 3.18 Å and all of the Sc–Sc pairs at 4.39 Å", "energy_meV_per_magnetic_atom": -1.4}, {"order": "parallel spins", "energy_meV_per_magnetic_atom": 0}, {"order": "spins opposed in all of the Sc–Sc pairs at 3.16 Å, none of the Sc–Zr pairs at 3.18 Å and none of the Sc–Sc pairs at 4.39 Å (0.3 μB on Sc and 0.4 μB on Zr)", "energy_meV_per_magnetic_atom": 8.5}]}, "ground_state": {"method": "r²SCAN", "program": "dft", "energy_above_hull_meV_per_atom": 11}, "notes_on_the_results": {"notes": ["By their coarse meshes of k-points, the list's energies can be several meV off.", "Another structure of this formula, one from Alexandria in space group P4/mmm, lies 9 meV per atom below the crystal.", "The magnetic order is undecided, since the lowest states are too close to rank with confidence. One of them has a net moment of 0.9 μB per formula unit, and the values are for another. Spins are parallel out to 3.18 Å, and opposed in half of the Sc–Sc pairs at 4.40 Å and in half of the Zr–Zr pairs at 4.40 Å. The spins form (010) layers 4.4 Å apart, two up and two down.", "This is the lowest state found from 16 collinear starts. The list's distances and energies, per Sc or Zr atom, are from rougher runs with fewer k-points, on the structure relaxed from parallel spins. With the two compared states relaxed and with the full k-points, this state lies 2.5 meV per Sc or Zr atom below parallel spins. The list leaves out further states, from +10.7 up."]}}